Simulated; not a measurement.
{"property": "adsorption energy", "adsorbate": "SbBr3", "adsorbate_name": "antimony tribromide", "adsorbate_formula": "Br3Sb", "surface": "α-cristobalite SiO₂(101) with 4.9 single silanols per nm²", "series": ["Adsorption of compounds of Sb on α-cristobalite SiO₂(101) with 4.9 single silanols per nm², changing the ligands", "Adsorption of the compounds MBr3 on α-cristobalite SiO₂(101) with 4.9 single silanols per nm², changing the central atom M", "Adsorption of SbBr3 on the metals, nitrides and oxides that meet in selective deposition, changing the surface"], "definition": "The energy of the slab with one adsorbate, less those of the relaxed clean slab and the free adsorbate, so that a negative one means binding. It has no zero-point, thermal or spin–orbit term.", "method": "Plane-wave PAW DFT, with a dipole correction and Gaussian smearing of 0.01 eV, extrapolated to none. r²SCAN+rVV10 relaxed the slabs at a cutoff of 570 eV with the Γ point. rev-vdW-DF2, RPBE-D3, HSE06-D3 and ωB97M-V are self-consistent single points on those structures, at 510 eV (570 for ωB97M-V). D3 is the dftd3 library's, with zero damping for RPBE and Becke–Johnson damping for HSE06. The free adsorbate is in a box, at Γ. The DFT code's cutoffs are the middle of a smooth edge, and its single points have its search for lower electronic states. The slab's runs have no spin, and that with the adsorbate was tested for a magnetic state.", "slab": "The slab was cut from the bulk crystal, with two sheets of tetrahedra. Its lowest layers are held at the bulk's places, and their cut bonds are capped with H. Its top was annealed with the learned potential PET-MAD-S 1.6, and r²SCAN+rVV10 then chose among several forms. Its cell has 64 O, 32 Si and 16 H, and one adsorbate on one side, which is 0.61 per nm².", "search": "The learned potential PET-MAD with D3 and another learned potential proposed poses from 208 starts and 48 further moves. DFT took a few steps in 10 trials, and went on to relax 4. The search was for the whole molecule, and didn't look for its reactions, whose products may lie much lower. Starts were put in contact, so a barrier may lie between the gas and a structure here.", "known_errors": "Against 14 measured energies of small molecules on hydroxylated silica, r²SCAN+rVV10 failed our check. It missed them by 0.51 eV on average (95% of their mean), mostly binding too strongly, and changes between like cases by 0.30 eV (326%). The other methods' errors in the energies were 83% in rev-vdW-DF2, 78% in RPBE-D3, 101% in HSE06-D3 and 93% in ωB97M-V. All but one of those cases set a powder against the best site of a small patch of glass, which has deep hollows and strained Si. They leave out additions across a Si–O bond, by a rule made after the first results. On quartz, the one crystal, r²SCAN+rVV10's error was 5%. None of those adsorbates had Br or Sb. In 76 adsorptions of molecules on silicon and, less often, its oxide and nitride, mostly weak ones, the mean differences from our values corrected to CCSD(T) were 8% (0.05 eV) for r²SCAN+rVV10, 10% for rev-vdW-DF2, 12% for ωB97M-V, 15% for RPBE-D3 and 17% for HSE06-D3. In 70 random cases, two searches that were at least as thorough as this one differed by over 0.05 eV in five (by up to 1.2 eV, or about 50%), and in a sixth only one of them found a minimum with the molecule whole. So a lower structure is missed in a few per cent or more. In 25 cases, 1.3 to 2 times the area moved the energy by 0.02 eV on average (1%), and 0.19 at most. In 27 cases on nine crystalline faces, a slab half as thick again moved it by 0.01 eV on average (1%) and 0.08 at most, but on rutile TiO₂(110) the thickness moved it by up to 0.3 eV (12%).", "adsorption_energy_eV": {"r²SCAN+rVV10": -0.7, "rev-vdW-DF2": -0.62, "RPBE-D3": -0.57, "HSE06-D3": -0.89, "ωB97M-V": -0.73}, "agreement": "The 5 functionals agree on the sign. They span 0.32 eV, or 46% of r²SCAN+rVV10's value.", "log10_of_the_desorption_rate_per_s": {"about": "Only an estimate, which takes the binding energy for the barrier. Its prefactor of 1e16 per second is assumed, and could be off by two or three powers of ten. Each 0.1 eV of error in the energy is about another, and r²SCAN+rVV10 mostly binds too strongly, so the true rate is probably higher, and may lie outside the range. A reaction may come first.", "150 °C": {"r²SCAN+rVV10": 8, "range_over_the_functionals": [5, 9]}, "300 °C": {"r²SCAN+rVV10": 10, "range_over_the_functionals": [8, 11]}}, "in_r²SCAN+rVV10": {"geometry": {"about": "A bond here is a distance within 0.4 Å of the sum of two covalent radii, or 0.3 Å with H, and a partial one within about 0.7 Å.", "binding": "Its Sb is near enough to the surface's O for a long or partial bond. It accepts 1 hydrogen bond.", "bonds_to_the_surface": {"adsorbate Sb (which had bonds to 3 Br) to surface O (which had bonds to 1 H and 1 Si)": {"ang": [2.7], "bond_index_ICOBI": [0.1]}}, "hydrogen_bonds_ang": [{"surface O–H···Br": 2.42}], "height_of_its_lowest_Sb_over_the_outermost_O_ang": 1.16, "its_most_changed_bonds_free_and_adsorbed_ang": {"Br–Sb": [[2.501, 2.581], [2.5, 2.533], [2.503, 2.516]]}, "angles_free_and_adsorbed_deg": {"at its bonded Sb": [[98.5, 98.5, 98.6], [95.7, 98.0, 98.1]]}, "largest_move_in_the_slab_but_for_H_ang": {"O": 0.24}, "shortest_distance_to_its_periodic_images_ang": 9.06}, "parts_of_the_energy_eV": {"straining_the_slab": 0.25, "straining_the_adsorbate": 0.05, "joining_the_two_in_those_shapes": -1.0}, "rVV10's_term_within_the_whole_eV": -0.31, "bader_charges_e": {"net_on_the_adsorbate's_atoms": 0.02, "at_its_closest_bonds_before_and_after": {"adsorbate Sb (which had bonds to 3 Br)": [1.34, 1.47], "surface O (which had bonds to 1 H and 1 Si)": [-1.46, -1.47]}}, "dipole_of_the_free_adsorbate_debye": 2.03, "shift_of_the_vacuum_level_on_adsorption_eV": 0.29, "vibrations": {"about": "Harmonic and unscaled. The slab is fixed. Modes against the surface are rough, and those under 100 cm⁻¹ aren't listed.", "free_per_cm": [255, 246, 245], "adsorbed_per_cm": [245, 231, 216], "change_of_zero_point_energy_on_adsorption_eV": 0.01}, "other_relaxed_structures": [{"binding": "No atom of it is within bonding distance of the surface. It accepts 2 hydrogen bonds.", "energy_from_the_same_zero_eV": -0.69}], "structure": {"about": "In Å, from the slab's nearest atom, with z along the outward normal.", "cell_ang": [[12.857, 0.0, 0.0], [-2.052, 12.692, 0.0], [0.0, 0.0, 29.0]], "adsorbate": ["Sb 2.26 -2.00 0.79", "Br 4.11 -1.54 2.43", "Br 1.85 -4.42 1.39", "Br 0.30 -1.05 2.17"], "nearest_atoms_of_the_slab": ["H 0.00 0.00 0.00", "O 4.27 -2.97 -0.73", "H 4.57 0.52 0.25", "H -0.88 -5.71 0.29", "O 3.82 0.62 -0.34", "H 5.19 -2.89 -0.43", "O 1.05 -1.69 -2.30", "O 0.26 0.42 -0.83", "O 2.43 -3.86 -2.42", "O -0.10 -4.02 -1.76", "Si 4.00 -3.56 -2.23"]}}, "orbital_levels_from_the_vacuum_eV": {"about": "A thin slab's edges differ from a thick crystal's, and may be those of either face. An empty level within 1.2 eV of the vacuum is left out.", "r²SCAN+rVV10": {"clean_slab_over_the_whole_zone": {"highest_filled": -8.31, "lowest_empty": -1.59}, "free_adsorbate": {"highest_filled": -7.31, "lowest_empty": -2.76}, "with_the_adsorbate_on_the_mesh": {"highest_filled": -7.29, "lowest_empty": -2.89, "shares_of_those_on_the_adsorbate": [0.9, 0.87]}}, "HSE06": {"clean_slab_over_the_whole_zone": {"highest_filled": -9.17, "lowest_empty": -1.4}, "free_adsorbate": {"highest_filled": -7.72, "lowest_empty": -2.6}, "with_the_adsorbate_on_the_mesh": {"highest_filled": -7.68, "lowest_empty": -2.66, "shares_of_those_on_the_adsorbate": [0.91, 0.87]}}}, "runs_below": "They are those on the slab with its adsorbate, and any that ran out of memory. The references' had like inputs, and are left out with their warnings. The first steps were stopped after six on purpose, which the DFT code can call a failure.", "run_times": ["relaxations with a learned potential, and not DFT (116 atoms): 30 s on one shared H100.", "search for poses with the learned potential PET-MAD-S 1.6.0 and D3 (116 atoms): 822 s on 16 vCPUs (Intel Xeon).", "r²SCAN+rVV10 first steps from several poses in the DFT code, 3 runs (116 atoms): 156 to 405 s each on 8 vCPUs (AMD EPYC).", "r²SCAN+rVV10 relaxation, 4 runs (116 atoms): 90 to 302 s each on 8 vCPUs (AMD EPYC, Intel Xeon).", "r²SCAN+rVV10 forces at displaced structures, for vibrations, in the DFT code (116 atoms): 1,127 s on 8 vCPUs (AMD EPYC).", "r²SCAN+rVV10 single point, 2 runs (116 atoms): 158 to 192 s each on 8 vCPUs (AMD EPYC, Intel Xeon).", "rev-vdW-DF2 and RPBE single points (116 atoms): 34 s on 8 vCPUs (AMD EPYC).", "HSE06 single point (116 atoms): 12 s on one H200.", "ωB97M-V single point (116 atoms): 24 s on one H200."]}